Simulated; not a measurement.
{"formula": "C5H5ON3", "space_group": "P-1", "property": "band gap under pressure", "method": {"name": "r²SCAN+rVV10, from cells of slightly less and more volume with the shape and atoms relaxed, at 0 K", "program": "dft", "known_error": "In our tests of r²SCAN on nine mostly stiff crystals without moments, the gap's dE/d ln V was on average 1.0 eV from the measured one and its dE/dP 7 meV per GPa, though a soft crystal's error per GPa can be many times that."}, "notes": ["Its molecules, chains or layers are only weakly bound to one another, so the modulus, and any slope per GPa, is rough.", "The remaining notes are on the crystal's structure and ground state.", "In a crystal of molecules, the gap in r²SCAN+rVV10 was typically 35 to 45% narrower than by G₀W₀ in our tests."], "structure": {"cell": {"a": 5.027, "b": 5.658, "c": 9.717, "alpha": 97.32, "beta": 99.52, "gamma": 106.59}, "sites": [["C", "2i", 0.0115, 0.389, 0.2233], ["C", "2i", 0.0761, 0.4188, 0.7147], ["C", "2i", 0.2138, 0.4411, 0.1256], ["C", "2i", 0.2624, 0.8849, 0.6659], ["C", "2i", 0.3517, 0.6928, 0.6045], ["H", "2i", 0.0003, 0.231, 0.7371], ["H", "2i", 0.2044, 0.0768, 0.0966], ["H", "2i", 0.3391, 0.0745, 0.6461], ["H", "2i", 0.4255, 0.2701, 0.0039], ["H", "2i", 0.5022, 0.7268, 0.5352], ["O", "2i", 0.3048, 0.657, 0.1016], ["N", "2i", 0.08, 0.8441, 0.7515], ["N", "2i", 0.2577, 0.4593, 0.6278], ["N", "2i", 0.2847, 0.2461, 0.0702]], "relaxed_in": "r²SCAN+rVV10", "starting_structure": "a measured one from the Crystallography Open Database"}, "values": {"gap_slope_with_pressure_meV_per_GPa": -130, "gap_slope_with_log_volume_eV": 1.89, "least_direct_gap_slope_with_log_volume_eV": 1.62, "hydrostatic_bulk_modulus_GPa": 14.6}, "ground_state": {"method": "r²SCAN+rVV10", "program": "dft", "energy_above_hull_meV_per_atom": 203, "band_gap_eV": 2.49, "magnetic_order": "none"}, "notes_on_the_results": {"notes": ["With 2% less and more volume (steps of 0.02 in ln V), and the shape and atoms relaxed, the pressure changes by +0.32 and −0.27 GPa, which is a bulk modulus of 14.6 GPa. Each 1% of volume changes a by 0.29%, b by 0.24% and c by 0.39%, and the angles too.", "The r²SCAN+rVV10 gap changes by −39 meV when squeezed and by +37 meV when stretched, so dE/d ln V is 1.89 eV and dE/dP is −129.8 meV per GPa.", "The least direct gap changes by −33 meV when squeezed and by +32 meV when stretched, so its dE/d ln V is 1.62 eV and its dE/dP is −110.7 meV per GPa."]}, "run_times": {"this_property": ["r²SCAN+rVV10 relaxation in a fixed cell, 11 runs (28 atoms, 168 k-points): from 25 s (1 step) to 76 s (9 steps) on 16 vCPUs (Intel Xeon), summing to 9.6 min.", "r²SCAN+rVV10 single point with band energies, 3 runs (28 atoms, 40 k-points): from 8 s to 18 s (both of those: bands at 74 k-points) on 16 vCPUs (Intel Xeon), summing to 39 s.", "Together these used 2.7 vCPU-hours."]}}